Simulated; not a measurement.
{"formula": "Be2Si2As3P", "space_group": "C2", "property": "point defect", "of": {"defect": "O on P's site"}, "method": {"name": "HSE06 supercell at one k-point, with the atoms held where r²SCAN left them after a search in PBEsol, and corrected for its size", "program": "VASP 6.6.1, with our DFT code for the band gap and the permittivities, and pydefect 0.10.1 for the correction", "known_error": "Twenty donors' levels were 0.13 eV from measured ones on average, but the eight deeper than 0.1 eV were 0.3 off and the worst 1.2."}, "notes": ["Charges from +1 to −1 were calculated, in a supercell of 48 atoms whose images lie 9.9 Å apart. There, at one mean-value k-point, away from Γ, VASP relaxed twelve defect structures with PBEsol, and then, with r²SCAN, the best at each charge that the defect held. A relaxation stops, often at its first step in the second functional, once it is predicted to gain under 4 meV more in the first or 8 meV in the second, and that gain is counted. One that runs out of steps may have up to 50 meV left. The size correction (after Kumagai and Oba) uses a static permittivity of 10.3 to 10.7 by axis.", "Only the nearest neighbours are listed, so longer bonds may be left out.", "The remaining notes are on the crystal's structure and ground state.", "The gap in r²SCAN is typically 20 to 30% too narrow, by our tests."], "values": {"host_band_gap_eV": 1.6, "stable_charges": [1, 0, -1], "transition_levels": [{"charges": "+1/0", "above_valence_band_eV": 0.57, "below_conduction_band_eV": 1.03}, {"charges": "0/-1", "above_valence_band_eV": 1.1, "below_conduction_band_eV": 0.5}]}, "structure": {"cell": {"a": 11.766, "b": 5.283, "c": 5.275, "beta": 116.52}, "sites": [["Be", "4c", 0.1219, 0, 0.8638], ["Si", "4c", 0.1232, 0.5138, 0.379], ["As", "2a", 0, 0.2419, 0], ["As", "4c", 0.25, 0.2577, 0.7682], ["P", "2b", 0, 0.7697, 0.5]], "relaxed_in": "r²SCAN", "starting_structure": "a calculated one from the Open Quantum Materials Database"}, "ground_state": {"method": "r²SCAN", "program": "our DFT code", "energy_above_hull_meV_per_atom": 4, "magnetic_order": "none"}, "notes_on_the_results": {"notes": ["VASP then ran HSE06 on three of the defect's structures and on the perfect cell, with the atoms held. Those are the states that were stable in r²SCAN or might become so, and the hybrid hasn't tested any other charge. The valence-band top is the perfect cell's highest level, moved by r²SCAN's step from its k-point to the true top, and the gap of 1.6 eV is HSE06's by our DFT code.", "As the Fermi level rises through the gap, the defect's charge goes from +1 to 0, then −1. (+1/0) lies 0.57 eV above the valence-band top and 1.03 eV below the conduction-band bottom. (0/−1) lies 1.10 eV above the valence-band top and 0.50 eV below the conduction-band bottom.", "Counting from the valence-band top, the study from r²SCAN's energies, in the same gap, has (+1/0) at 0.56 eV; (0/−1) at 1.07 eV.", "At a charge of +1, it has 2 Be at 1.72 Å and 1 Si at 1.74 Å, where P had 2 Be at 2.18 Å and 2 Si at 2.27 Å (of which 1 Si is now 3.24 Å away), and lies 0.5 Å off the site. At a charge of 0, with one unpaired electron and 49% of the atoms' spin on one Si, it has 2 Be at 1.72 Å and 1 Si at 1.74 Å, where P had 2 Be at 2.18 Å and 2 Si at 2.27 Å (of which 1 Si is now 3.05 Å away), and lies 0.6 Å off the site. At a charge of −1, it has 2 Be at 1.64 Å and 1 Si at 1.78 Å, where P had 2 Be at 2.18 Å and 2 Si at 2.27 Å (of which 1 Si is now 2.91 Å away), and lies 0.8 Å off the site."]}, "run_times": {"this_property": ["Our DFT code, r²SCAN single point (8 atoms, 60 k-points): 9 s on 4 vCPUs (AMD EPYC).", "Our DFT code, HSE06 single point with band energies, 2 runs (8 atoms, 5×5×5 k-mesh, bands at 1 k-point): 63 to 67 s each on 16 vCPUs (AMD EPYC).", "Our DFT code, r²SCAN single point with band energies (8 atoms, 128 k-points, bands at 4 k-points): 13 s on 4 vCPUs (AMD EPYC).", "Our DFT code, r²SCAN DFPT Γ-point phonons, permittivity and Born charges with their ground state (8 atoms, 147 k-points, 9×9×9 k-mesh for the density and further k-points of its own for the field's response): 96 s on 16 vCPUs (AMD EPYC).", "pydefect, finite-size charge corrections, 12 runs: 2 to 4 s each on 4 vCPUs, summing to 29 s.", "Its runs, timed or not, include those on the perfect crystal, and the semilocal search for the defect's structures."]}}